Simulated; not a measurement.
{"formula": "KBH4", "space_group": "P4_2/nmc", "property": "point defect", "of": {"defect": "Sr on K's site"}, "method": {"name": "r²SCAN supercell at one k-point, searched from several starting structures in PBEsol, corrected for its size, and set against HSE06's band edges", "program": "VASP 6.6.1, with our DFT code for the band edges and the permittivity, and pydefect 0.10.1 for the correction"}, "notes": ["Charges from +1 to −1 were calculated, in a supercell of 96 atoms whose images lie 11.4 Å apart. There, at one mean-value k-point, away from Γ, VASP relaxed eleven defect structures with PBEsol, and then, with r²SCAN, the best at each charge that the defect held. A relaxation stops, often at its first step in the second functional, once it is predicted to gain under 4 meV more in the first or 8 meV in the second, and that gain is counted. One that runs out of steps may have up to 50 meV left. The size correction (after Kumagai and Oba) uses a static permittivity of 4.2 to 4.6 by axis.", "The remaining notes are on the crystal's structure and ground state.", "The gap in r²SCAN is typically 20 to 30% too narrow, by our tests."], "caution": "Some of these results are doubtful; see the notes after them.", "structure": {"origin_choice": 2, "cell": {"a": 4.676, "c": 6.555}, "sites": [["K", "2a", 0.75, 0.25, 0.75], ["B", "2b", 0.75, 0.25, 0.25], ["H", "8g", 0.25, 0.5362, 0.6423]], "relaxed_in": "r²SCAN", "starting_structure": "a measured one, of the deuterated compound, from the Crystallography Open Database"}, "values": {"host_band_gap_eV": 7.4, "stable_charges": [1, 0], "transition_levels": [{"charges": "+1/0", "above_valence_band_eV": 6.8, "below_conduction_band_eV": 0.6}], "formation_energy_with_fermi_level_at_valence_band_top_eV": {"+1": -3.49, "0": 3.31}, "formation_energy_with_fermi_level_in_mid_gap_eV": 0.21, "growth_for_these_energies": {"chemical_potentials_from_elements_at_0_K_eV": {"Sr": -1.81, "K": 0.0}, "in_equilibrium_with": ["elemental K", "solid SrB₆ from the Materials Project", "solid KB₃H from our own calculations"]}, "unpaired_electrons": {"+1": 0, "0": 1}}, "ground_state": {"method": "r²SCAN", "program": "our DFT code", "energy_above_hull_meV_per_atom": 0, "magnetic_order": "none"}, "notes_on_the_results": {"notes": ["Aligned by the mean electrostatic potential, HSE06's valence-band top lies 0.56 eV below r²SCAN's, and its conduction-band bottom 0.30 eV above r²SCAN's, whose gap is 6.54 eV with the supercell's settings. Unless it is said below, a deep level stays put while those edges move, so its depth changes by that edge's shift.", "At a charge of 0 the electron has a wide orbital made of the band's own states, so that electron's energy is counted from the conduction-band bottom, and moves with it from r²SCAN to HSE06.", "At a charge of +1, it has 12 H at 2.55 to 2.60 Å and 6 B at 3.05 to 3.10 Å, where K had 12 H at 2.76 to 2.79 Å and 6 B at 3.28 to 3.31 Å. At a charge of 0, with one unpaired electron, it has 12 H at 2.57 to 2.63 Å and 6 B at 3.06 to 3.14 Å, where K had 12 H at 2.76 to 2.79 Å and 6 B at 3.28 to 3.31 Å.", "By these energies the crystal can't form from H₂ at 1000 K and 1 bar (−0.71 eV for H), so the growth that needs the least of that gas is taken, whether or not it is the best.", "The following capture's numbers are only for information, and aren't settled, since a carrier has a wide orbital, which so small a cell confines. At a charge of 0 the defect can capture a hole from the valence-band top, which frees 6.80 eV. The atoms then move, by 0.8 amu^½ Å in mass-weighted distance, and give 0.38 eV to phonons, so the emission peaks at 6.42 eV. Of that relaxation, 0.34 eV is the correction for the cell's size, mostly for the ions' polarisation beyond it. The motion and its forces are only those within the cell. They relax too little within the cell for the phonons' energy to be told from noise, but by a classical estimate the band is 0.33 eV wide at half its height at 300 K. As it came, that energy is 118 meV, for a Huang–Rhys factor of 3.2, which is only for information. The two states' parabolas cross 27.0 eV up, which is the classical barrier to capture without light. Any error in HSE06's gap passes into these energies.", "At a charge of −1 the extra electrons spread widely from each of the search's usual starting structures that settled in PBEsol, whose conduction band lies too low. So four distorted starting structures were relaxed again at a k-point where that band lies 0.42 eV higher. None gave a settled structure with those electrons localised in the gap. A DX centre isn't ruled out.", "These numbers aren't settled, and are only for information. With the Fermi level at the valence-band top, the formation energy came out at 10.72 eV at a charge of −1.", "With the Fermi level less than 3.49 eV above the valence-band top its energy is below zero, so it would form until it had pushed the Fermi level back.", "Only the nearest neighbours are listed, so longer bonds may be left out. HSE06 often makes so wide a gap too narrow, by a few tenths of an eV or, in the widest, by over 2 eV, so levels may lie further from one edge or both than is given, and one just inside the true gap may be missed. The edges' error also passes into the formation energies of charged states, and of those with a shallow or localised carrier."], "on_the_method": {"known_error": "Twenty donors' levels were 0.15 eV from measured ones on average, but the seven deeper than 0.1 eV were 0.4 off and the worst 1.4; formation energies were 0.5 eV off for Schottky and Frenkel pairs, nearly all in halides, and a like calculation of neutral oxygen vacancies was 0.8 eV off."}}, "run_times": {"this_property": ["Our DFT code, r²SCAN single point (12 atoms, 64 k-points): 6 s on 4 vCPUs (AMD EPYC).", "Our DFT code, HSE06 single point with band energies (12 atoms, 32 k-points, bands at 2 k-points): 12 s on 16 vCPUs (AMD EPYC).", "Our DFT code, r²SCAN single point with band energies (12 atoms, 180 k-points, bands at 4 k-points): 8 s on 4 vCPUs (AMD EPYC).", "Our DFT code, r²SCAN DFPT Γ-point phonons, permittivity and Born charges with their ground state (12 atoms, 64 k-points, further k-points of its own for the field's response): 12 s on 16 vCPUs (AMD EPYC).", "pydefect, finite-size charge corrections, 14 runs: 2 to 3 s each on 4 vCPUs, summing to 30 s.", "Its runs, timed or not, include those on the perfect crystal, and any on an element, but not those behind its hull of competing phases."]}}